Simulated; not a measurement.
{"formula": "Fr3RbNa2Bi2", "space_group": "P3m1", "property": "band gap", "method": {"name": "HSE06, without phonons or spin–orbit coupling, but for the values that name the coupling", "program": "dft", "known_error": "In our tests on 27 semiconductors to which it gave under 1 eV, HSE06 missed the measured gap by 0.2 eV on average."}, "notes": ["The change that spin–orbit coupling makes to the gap is from HSE06 made self-consistent with it.", "In our tests on 16 gaps under 4 eV, HSE06 with the coupling was 0.2 eV narrower than measured on average, and it can be 1 eV narrower in an ionic crystal.", "The remaining notes are on the crystal's structure and ground state.", "Nearly all the compounds of Fr from which the hull is built are copies of like elements' compounds, so a missing competing phase is likelier than usual."], "caution": "Some of these results are doubtful; see the notes after them.", "values": {"band_gap_eV": 0.29, "gap_type": "direct", "valence_top_at": "Γ", "conduction_bottom_at": "Γ", "least_direct_gap_eV": 0.29, "band_gap_with_spin_orbit_eV": 0.0}, "structure": {"cell": {"a": 5.85, "c": 12.823}, "sites": [["Fr", "1a", 0, 0, 0], ["Fr", "1a", 0, 0, 0.3289], ["Fr", "1b", "1/3", "2/3", 0.5103], ["Rb", "1b", "1/3", "2/3", 0.8301], ["Na", "1c", "2/3", "1/3", 0.1627], ["Na", "1c", "2/3", "1/3", 0.6815], ["Bi", "1a", 0, 0, 0.6781], ["Bi", "1b", "1/3", "2/3", 0.1633]], "relaxed_in": "r²SCAN+rVV10", "starting_structure": "a guess, made by putting other elements into another crystal's structure, with its cell estimated from like compounds, by learned potentials and a fit to DFT's volumes"}, "ground_state": {"method": "r²SCAN+rVV10", "program": "dft", "energy_above_hull_meV_per_atom": 8, "band_gap_eV": 0.16, "band_gap_with_spin_orbit_eV": 0.0, "magnetic_order": "none"}, "notes_on_the_results": {"notes": ["The valence bands are as high at H, to within 0.01 eV.", "With the coupling, any gap is under 0.05 eV.", "The remaining notes are on the crystal's structure and ground state.", "Spin–orbit coupling takes the ground state's density of states at the Fermi level from 0.00 to 0.04 per eV per atom."]}, "run_times": {"this_property": ["HSE06 single point with band energies, 6 runs (8 atoms): from 35 s (36 k-points, bands at 3 k-points) to 67 s (75 k-points, bands at 5 k-points) on 32 vCPUs (Intel Xeon), summing to 5.0 min.", "HSE06 single point with band energies, 3 runs (8 atoms, 9 k-points): from 34 s (bands at 4 k-points) to 41 s (bands at 3 k-points) on 16 vCPUs, summing to 1.8 min.", "HSE06+SOC single point with band energies (8 atoms, 36 k-points, bands at 3 k-points): 55 min on 32 vCPUs (Intel Xeon).", "Together these used 33 vCPU-hours."]}}